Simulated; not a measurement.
{"formula": "Ti6NbZn5", "space_group": "Cmmm", "property": "surface energy and work function", "of": {"face": "(0 1 0)", "termination": "Ti2Zn2, with Ti2NbZn at 2.23 Å beneath it as cut"}, "method": {"name": "r²SCAN on a slab", "program": "dft", "known_error": "In our r²SCAN tests on four faces of Fe and Ni, work functions were 0.25 to 1.0 eV too low, and Fe's mean surface energy matched measurement; other magnets' are untested."}, "notes": ["The slab was started in the crystal's magnetic order, and no other was tried at the face.", "The surface stress is rough: in our test on one face of a metal, it went from 0.8 to 1.9 N/m with the mesh and the thickness.", "The moments are sizes, for each element's outermost atoms, however deep those lie. Each is within a sphere whose radius is about 0.4 of its atom's shortest bond, so a change in that bond at the face changes the value by that alone.", "The cut breaks 28.5 Ti–Zn (2.73 to 2.77 Å), 14.2 Ti–Ti (3.16 Å) and 7.1 Zn–Zn (3.15 Å) bonds per nm², for the two new faces together.", "The slab is bare and stoichiometric. A learned potential (PET-OMat) chose its cut and starting positions, from which r²SCAN relaxed it. A reconstruction may have been missed, and no other thickness was tried."], "caution": "The crystal's structure or ground state is in some doubt; see the notes after the results.", "structure": {"cell": {"a": 4.478, "b": 13.419, "c": 6.272}, "sites": [["Ti", "4k", 0, 0, 0.2522], ["Ti", "8n", 0, 0.3329, 0.2478], ["Nb", "2b", 0.5, 0, 0], ["Zn", "2c", 0.5, 0, 0.5], ["Zn", "4i", 0, 0.1616, 0], ["Zn", "4j", 0, 0.1675, 0.5]], "relaxed_in": "r²SCAN", "starting_structure": "a calculated one from the Alexandria database", "slab": {"atoms": 48, "thickness_A": 13.4, "surface_cell": {"a": 4.48, "b": 12.54, "gamma": 90.0}}}, "values": {"surface_energy_J_per_m2": 1.76, "work_function_eV": 4.31, "tensile_surface_stress_averaged_over_directions_N_per_m": 0.8, "outer_atoms_move_out_from_slab_middle_A": {"Zn": {"least": 0.08, "greatest": 0.28}, "Ti": -0.14}, "moment_within_spheres_of_topmost_atoms_μB": {"Ti": 0.82}, "their_moment_within_spheres_in_the_crystal_μB": {"Ti": 0.35}}, "ground_state": {"method": "r²SCAN", "program": "dft", "energy_above_hull_meV_per_atom": 34, "magnetic_order": "antiferromagnetic", "kind_of_order_is_decided_in_this_method": false}, "notes_on_the_results": {"notes": ["The remaining notes are on the crystal's structure and ground state.", "The magnetic order is undecided, since the lowest states are too close to rank with confidence. DFT often gives a metal weak moments that the real one lacks, so this one's may not be real."]}, "run_times": {"this_property": ["The learned potential PET-OMat, first guess at the structure, which DFT may not use (24 atoms): 9 s on 4 vCPUs (Intel Xeon).", "The learned potential PET-OMat, screening and relaxations of candidate slabs, 3 runs (at most 96 atoms): from 69 s (1 face) to 3.0 min (9 faces) on 16 vCPUs (AMD EPYC), summing to 5.3 min.", "r²SCAN relaxation in a fixed cell, 5 runs (spin-polarised, cell with vacuum): from 59 s (48 atoms, 27 k-points, 5 steps) to 9.6 min (72 atoms, 18 k-points, 5 steps) on 16 vCPUs (AMD EPYC), summing to 23 min.", "r²SCAN single point, 8 runs (spin-polarised): from 79 s (48 atoms, 65 k-points, cell with vacuum) to 10 min (72 atoms, 39 k-points, cell with vacuum) on 16 vCPUs, summing to 27 min.", "Together these used 15 vCPU-hours.", "These runs were for 5 cuts of its faces together."]}}